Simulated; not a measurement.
{"formula": "La6Zn5Ge", "space_group": "Cmmm", "property": "plasma frequency and Fermi velocity", "method": {"name": "r²SCAN", "program": "The DFT code and BoltzTraP2 26.3.1", "known_error": "In our tests on 28 metals, its plasma frequencies missed the measured ones by 13% in the median and were mostly too high, most of all in the magnets Fe and FeSn, at 1.7 and 2.6 times the measured."}, "notes": ["BoltzTraP2 interpolated the bands from 15120 irreducible k-points. The sums over the Fermi surface are at 300 K, without spin–orbit coupling. The plasma frequency is Drude's, unscreened. All electrons are taken to have one mean free path λ, which isn't calculated. Correlations that make electrons heavier are left out."], "values": {"plasma_frequency_eV": 2.64, "rms_fermi_velocity_1e5_m_per_s": 2.76, "resistivity_times_mean_free_path_1e-16_ohm_m2": 22.5, "lowest_plasma_frequency_eV": 2.36, "highest_plasma_frequency_eV": 2.84, "resistivity_times_mean_free_path_along_best_axis_1e-16_ohm_m2": 20.2, "resistivity_times_mean_free_path_along_worst_axis_1e-16_ohm_m2": 27.4}, "structure": {"cell": {"a": 5.295, "b": 15.983, "c": 7.513}, "sites": [["La", "4k", 0, 0, 0.2599], ["La", "8n", 0, 0.3367, 0.2495], ["Zn", "2b", 0.5, 0, 0], ["Zn", "4i", 0, 0.1681, 0], ["Zn", "4j", 0, 0.1788, 0.5], ["Ge", "2c", 0.5, 0, 0.5]], "relaxed_in": "r²SCAN", "starting_structure": "a calculated one from the Alexandria database"}, "ground_state": {"method": "r²SCAN", "program": "dft", "energy_above_hull_meV_per_atom": 40, "magnetic_order": "none"}, "notes_on_the_results": {"notes": ["The plasma frequency is 2.84 eV along c, 2.70 along a and 2.36 along b, with a root mean square of 2.64. On their own k-mesh, these sums have 0.93 states per eV and atom at the Fermi level.", "The resistivity times λ is 20.2 × 10⁻¹⁶ Ω m² along a, 21.1 along c and 27.4 along b, with a harmonic mean of 22.5."]}, "run_times": {"this_property": ["r²SCAN single point with band energies, 22 runs (12 atoms, 144 k-points): from 15 s (bands at 50 k-points) to 1.8 min (bands at 1,828 k-points) on 16 vCPUs (AMD EPYC), summing to 23 min.", "BoltzTraP2, band interpolation and Boltzmann transport, 5 runs (12 atoms): from 4 s (7 bands, 50 irreducible k-points) to 24 s (8 bands, 1,881 irreducible k-points) on 4 vCPUs (AMD EPYC), summing to 44 s.", "BoltzTraP2, band interpolation and Boltzmann transport, 2 runs (12 atoms, 8 bands): 2.1 min (5,484 irreducible k-points) and 15 min (15,120 irreducible k-points) on 32 vCPUs (AMD EPYC).", "Together these used 16 vCPU-hours."]}}